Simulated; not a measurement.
{"formula": "K4AuO4", "space_group": "I4/m", "property": "Bader charges", "method": {"name": "r²SCAN, with Bader's analysis of the density", "program": "our DFT code", "known_error": "In our tests on over 100 crystals, our DFT code's and VASP's mean charges of an element differed by 0.01 e in the median, and by about 0.3 e at most, in perchlorates, where our DFT code's match a calculation with all the electrons."}, "notes": ["A Bader charge is not an oxidation state: in a salt it's usually smaller, and in an alloy it also counts how the atoms share the space.", "Our own script averages the atoms' charges, and gives any maximum of the density on a bond between two like atoms of a non-metal or metalloid to those atoms.", "The values leave out spin–orbit coupling.", "The remaining notes are on the crystal's structure and ground state.", "The ground state's two gaps alone don't show whether spin–orbit coupling has inverted the bands.", "r²SCAN can choose the wrong magnetic order, or give one to a crystal that really has none."], "caution": "The crystal's structure or ground state is in some doubt; see the notes after the results.", "structure": {"cell": {"a": 7.816, "c": 5.411}, "sites": [["K", "8h", 0.2022, 0.4083, 0], ["Au", "2a", 0, 0, 0], ["O", "8h", 0.0784, 0.7588, 0]], "relaxed_in": "r²SCAN", "starting_structure": "a calculated one from the Alexandria database"}, "values": {"mean_charges_e": {"K": 0.82, "Au": 1.09, "O": -1.09}, "mean_basin_volumes_Å3": {"K": 19.6, "Au": 22.1, "O": 16.2}}, "ground_state": {"method": "r²SCAN", "program": "our DFT code", "energy_above_hull_meV_per_atom": 57, "magnetic_order": "ferromagnetic"}, "notes_on_the_results": {"notes": ["The remaining notes are on the crystal's structure and ground state.", "In r²SCAN, a gap as narrow as this crystal's is often half the real one, or less."]}, "run_times": {"this_property": ["Our DFT code, r²SCAN single point with Bader charges (9 atoms, 256 k-points, spin-polarised): 40 s on 4 vCPUs (Intel Xeon)."]}}